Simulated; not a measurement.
{"formula": "BaSr4O5", "space_group": "C2/m", "property": "Seebeck coefficient against doping and temperature", "of": {"carriers": "holes"}, "method": {"name": "Boltzmann equation at a constant relaxation time, on r²SCAN's bands with spin–orbit coupling", "program": "The DFT code and BoltzTraP2 26.3.1"}, "notes": ["BoltzTraP2 interpolated the bands from 351 k-points that symmetry leaves distinct, and misses further points near the edges by about 1 meV.", "Each mass is that of one parabolic band with as many holes and the same conductivity or Seebeck coefficient.", "The values without an axis are for grains of all orientations side by side. In so low a symmetry the axes are the conductivity's principal ones, which are found anew at each doping and temperature.", "While one sign of carrier conducts, the coefficient depends on how the relaxation time changes with energy, and not on its length. The second set of values has scattering in proportion to the density of states, which in doped crystals missed measurements by more, nearly always falling short, and sometimes had the wrong sign.", "Doping only moves the Fermi level in the static crystal's bands, which is crude at 10²¹ per cm³. Phonon drag and polarons are left out, and whether the crystal can be so doped or so heated isn't calculated.", "The remaining notes are on the crystal's structure and ground state.", "The gap in r²SCAN is typically 20 to 30% too narrow, by our tests."], "caution": "Some of these results are doubtful; see the notes after them.", "structure": {"cell": {"a": 12.295, "b": 3.698, "c": 9.095, "beta": 119.55}, "sites": [["Ba", "2a", 0, 0, 0], ["Sr", "4i", 0.1982, 0, 0.7963], ["Sr", "4i", 0.399, 0, 0.5952], ["O", "2c", 0, 0, 0.5], ["O", "4i", 0.2038, 0, 0.309], ["O", "4i", 0.3943, 0, 0.108]], "relaxed_in": "r²SCAN", "starting_structure": "a calculated one from the Alexandria database"}, "values": {"net_doping_per_cm3": [1e+18, 1e+19, 1e+20, 1e+21], "seebeck_coefficient_microvolt_per_K": {"300 K": [706, 508, 316, 156], "600 K": [821, 623, 425, 234], "900 K": [875, 676, 478, 283]}, "seebeck_coefficient_with_scattering_by_density_of_states_microvolt_per_K": {"300 K": [600, 403, 210, 48], "600 K": [729, 531, 333, 145], "900 K": [803, 604, 406, 214]}, "seebeck_coefficient_by_axis_microvolt_per_K": {"best conducting": {"300 K": [714, 516, 323, 160], "600 K": [825, 626, 429, 236], "900 K": [874, 676, 478, 282]}, "second": {"300 K": [691, 493, 300, 162], "600 K": [828, 629, 432, 239], "900 K": [875, 677, 479, 282]}, "third": {"300 K": [713, 515, 324, 144], "600 K": [808, 610, 413, 222], "900 K": [874, 676, 478, 284]}}, "conductivity_over_relaxation_time_1e18_per_ohm_m_s": {"300 K": [0.0094, 0.094, 0.9, 7.1], "600 K": [0.0047, 0.047, 0.47, 4.2], "900 K": [0.0031, 0.031, 0.31, 2.9]}, "conductivity_over_relaxation_time_by_axis_1e18_per_ohm_m_s": {"best conducting": {"300 K": [0.011, 0.11, 1.1, 8.9], "600 K": [0.0059, 0.059, 0.59, 5.4], "900 K": [0.004, 0.04, 0.4, 3.8]}, "second": {"300 K": [0.0089, 0.088, 0.85, 6.3], "600 K": [0.0043, 0.043, 0.43, 3.9], "900 K": [0.0029, 0.029, 0.29, 2.8]}, "third": {"300 K": [0.008, 0.08, 0.77, 6.1], "600 K": [0.0039, 0.038, 0.38, 3.3], "900 K": [0.0025, 0.025, 0.25, 2.3]}}, "fermi_level_below_the_valence_band_top_eV": {"300 K": [-0.15, -0.09, -0.02, 0.05], "600 K": [-0.38, -0.26, -0.14, -0.01], "900 K": [-0.63, -0.45, -0.28, -0.09]}, "conductivity_mass_in_electron_masses": {"300 K": [3.0, 3.0, 3.1, 4.0], "600 K": [6.0, 6.0, 6.1, 6.7], "900 K": [9.0, 9.0, 9.1, 9.6]}, "seebeck_mass_in_electron_masses": {"300 K": [5.2, 5.2, 5.4, 6.5], "600 K": [6.3, 6.3, 6.3, 6.4], "900 K": [6.4, 6.4, 6.4, 6.4]}, "highest_power_factor_over_relaxation_time_1e10_W_per_m_K2_s": {"300 K": 17, "600 K": 23, "900 K": 23}, "doping_at_that_power_factor_per_cm3": {"300 K": 1e+21, "600 K": 1e+21, "900 K": 1e+21}, "seebeck_coefficient_at_that_power_factor_microvolt_per_K": {"300 K": 156, "600 K": 234, "900 K": 283}, "gap_of_these_bands_eV": 3.38}, "ground_state": {"method": "r²SCAN", "program": "dft", "energy_above_hull_meV_per_atom": 17, "magnetic_order": "none"}, "notes_on_the_results": {"notes": ["The bands have a gap of 3.38 eV, against a gap of 3.41 eV without spin–orbit coupling.", "Within 0.3 eV of their top, the valence bands have maxima at the zone-boundary point k = (0.5, 0.5, 0) (2 valleys), at the zone-boundary point k = (1, 0, 0) (one valley, 0.05 eV lower), at Γ (one valley, shared by 2 bands, 0.06 eV lower), at the zone-boundary point k = (0.5, 0.5, 0) (2 valleys, 0.07 eV lower) and further off at other points. Here k is in the reciprocal axes of the conventional cell. Valleys with a barrier of under 15 meV between them count as one.", "The highest power factor is sought among the dopings of 10¹⁷ to 10²¹ per cm³ that give the coefficient the carriers' own sign, and leave the Fermi level within 0.5 eV of the gap. At 300, 600 and 900 K it is still rising at one of those limits."], "on_the_method": {"known_error": "In our only tests with gaps over 1 eV in r²SCAN, on three oxides and TiCoSb, whose gaps reach 2.2 eV, it fell short of all 14 measured coefficients, typically by a third."}}, "run_times": {"this_property": ["r²SCAN+SOC single point with band energies, 3 runs (10 atoms, 54 k-points): from 15 s (bands at 67 k-points) to 30 s (bands at 186 k-points) on 16 vCPUs (AMD EPYC), summing to 68 s.", "BoltzTraP2, band interpolation and Boltzmann transport (10 atoms, 15 bands, 351 irreducible k-points): 7 s on 4 vCPUs (AMD EPYC).", "BoltzTraP2, band interpolation and search for valleys (10 atoms, 15 bands, 351 irreducible k-points): 4 s on 4 vCPUs (AMD EPYC).", "Together these used 19 vCPU-minutes."]}}